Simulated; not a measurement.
{"formula": "K2S", "space_group": "Fm-3m", "property": "the gap and the moments in HISS, a hybrid with two range separations", "method": {"name": "a middle-range hybrid, starting from the crystal as relaxed in r²SCAN+rVV10", "program": "dft", "run_in": "HISS", "in_general": "HISS has exact exchange only at middle range (Lucero et al., 2012). Spin–orbit coupling and zero-point motion are left out. Allowing for those, in our tests it usually beat HSE06 in main-group semiconductors above 1.5 eV (tetrahedral ones mostly within 0.3), copper and silver halides, and wide-gap ionic crystals, though there it stays too narrow. Narrower gaps were too wide, and transition-metal oxides' by up to 3 eV. The DFT code gives the levels and the moments, and our own scripts find the band edges among them.", "caveats": ["The authors of HISS fitted its three parameters partly to the band gaps of a small set of solids, and this crystal may have been among them."]}, "notes": ["The DFT code calculated the crystal as relaxed in r²SCAN+rVV10, with no atom moved, in HISS, which has exact exchange only at middle range, on PBE: at most 36%, where two electrons are 0.8 Å apart, and none where they meet or are far apart."], "structure": {"cell": {"a": 7.358}, "sites": [["K", "8c", 0.25, 0.25, 0.25], ["S", "4a", 0, 0, 0]], "relaxed_in": "r²SCAN+rVV10", "starting_structure": "a measured one from the Crystallography Open Database"}, "values": {"band_gap_by_HISS_in_eV": 3.8, "excess_of_the_least_direct_gap_over_the_band_gap_by_HISS_in_eV": 0.2}, "notes_on_the_results": {"notes": ["Band gap (HISS): 3.80 eV, indirect, from X to Γ. The least direct gap is 4.00 eV, at Γ. r²SCAN+rVV10's own gap is 2.69 eV, and its least direct gap is 2.91 eV."]}, "run_times": {"this_calculation": ["HISS single point with band energies (3 atoms, 5×5×5 k-mesh, bands at 3 k-points): 17 s on 16 vCPUs (AMD EPYC)."]}}